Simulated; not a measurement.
{"formula": "Mn7CrO16", "space_group": "P2/m", "property": "magnetic ordering temperature, exchange couplings and magnons", "method": {"name": "r²SCAN+U (U = 1.7 eV on Mn and 1 eV on Cr) fit to collinear orders' energies, with a classical Monte Carlo", "program": "The DFT code and UppASD 6.0.2", "known_error": "On oxides and fluorides with a U it was mostly too low, and came within a quarter of the measured ordering temperature for 7 of 9 in our first test but only 1 of 11 in a second, where it gave 0.1 to 2 times the measured one, and it was far too high for a ferromagnetic iodide."}, "notes": ["The couplings are from the energies of collinear orders, with the relaxed crystal held. 107 runs were made, in cells of up to 48 atoms. The k-meshes have 36 to 72 points.", "The Curie–Weiss temperature is much rougher than an ordering temperature, and can have the wrong sign where couplings compete.", "A coupling's neighbours are the number of such pairs that an atom of its first site has, on average.", "With a U the couplings and magnons may still be too strong. Classical spins order too low, which can hide that in the temperature.", "An element's sites are numbered as they come in the structure.", "The remaining notes are on the crystal's structure and ground state.", "In our tests on oxides, the gap in r²SCAN with a U missed measured ones by 0.5 eV on average, and was about as often too wide as too narrow.", "r²SCAN+U can choose the wrong magnetic order, or give one to a crystal that really has none."], "structure": {"cell": {"a": 5.719, "b": 5.713, "c": 8.088, "beta": 90.11}, "sites": [["Mn", "1a", 0, 0, 0], ["Mn", "1d", 0.5, 0, 0], ["Mn", "1f", 0, 0.5, 0.5], ["Mn", "4o", 0.2496, 0.2496, 0.7507], ["Cr", "1h", 0.5, 0.5, 0.5], ["O", "2m", 0.0283, 0, 0.765], ["O", "2m", 0.47, 0, 0.7651], ["O", "2n", 0.0289, 0.5, 0.7353], ["O", "2n", 0.4683, 0.5, 0.7365], ["O", "4o", 0.2488, 0.2794, 0.5161], ["O", "4o", 0.2499, 0.2207, 0.9859]], "relaxed_in": "r²SCAN+U (U = 1.7 eV on Mn and 1 eV on Cr)", "starting_structure": "a calculated one from the Materials Project"}, "values": {"curie_temperature_K": 53, "mean_field_temperature_K": 101, "curie_weiss_temperature_K": 99, "model_keeps_the_order": true, "magnon_bandwidth_meV": 34, "spin_wave_stiffness_meV_Å2": 11, "exchange_stiffness_pJ_per_m": 0.37, "mean_spins_with_what_they_induce_μB": {"Mn1": 3.0, "Mn2": 3.0, "Mn3": 3.0, "Mn4": 3.0, "Cr": 2.0}, "chief_couplings": [{"pair": "Mn2–Mn4", "distance_Å": 2.85, "neighbours": 4, "J_meV": 4.6}, {"pair": "Mn2–Mn4", "distance_Å": 4.95, "neighbours": 4, "J_meV": 0.41}, {"pair": "Mn2–Mn4", "distance_Å": 4.95, "neighbours": 4, "J_meV": 0.4}, {"pair": "Mn2–Mn4", "distance_Å": 6.4, "neighbours": 4, "J_meV": 0.07}, {"pair": "Mn2–Mn4", "distance_Å": 6.4, "neighbours": 4, "J_meV": 0.04}, {"pair": "Mn1–Mn4", "distance_Å": 2.85, "neighbours": 4, "J_meV": 4.82}, {"pair": "Mn1–Mn4", "distance_Å": 4.95, "neighbours": 4, "J_meV": 0.41}, {"pair": "Mn1–Mn4", "distance_Å": 4.95, "neighbours": 4, "J_meV": 0.39}, {"pair": "Mn1–Mn4", "distance_Å": 6.39, "neighbours": 4, "J_meV": 0.09}, {"pair": "Mn1–Mn4", "distance_Å": 6.39, "neighbours": 4, "J_meV": 0.05}, {"pair": "Mn4–Mn4", "distance_Å": 2.86, "neighbours": 1, "J_meV": 6.09}, {"pair": "Mn4–Mn4", "distance_Å": 2.86, "neighbours": 1, "J_meV": 4.56}, {"pair": "Mn4–Mn4", "distance_Å": 4.95, "neighbours": 1, "J_meV": 0.4}, {"pair": "Mn4–Mn4", "distance_Å": 4.95, "neighbours": 2, "J_meV": 0.36}, {"pair": "Mn4–Mn4", "distance_Å": 4.95, "neighbours": 1, "J_meV": 0.15}, {"pair": "Mn4–Mn4", "distance_Å": 5.72, "neighbours": 1, "J_meV": -1.6}, {"pair": "Mn4–Mn4", "distance_Å": 5.72, "neighbours": 2, "J_meV": -1.58}, {"pair": "Mn4–Mn4", "distance_Å": 5.72, "neighbours": 1, "J_meV": -1.49}, {"pair": "Mn4–Mn4", "distance_Å": 5.72, "neighbours": 1, "J_meV": -1.44}, {"pair": "Mn4–Mn4", "distance_Å": 5.72, "neighbours": 1, "J_meV": -0.98}, {"pair": "Mn4–Mn4", "distance_Å": 5.72, "neighbours": 3, "J_meV": -0.13}, {"pair": "Mn4–Mn4", "distance_Å": 5.72, "neighbours": 1, "J_meV": -0.12}, {"pair": "Mn4–Mn4", "distance_Å": 5.72, "neighbours": 1, "J_meV": -0.1}, {"pair": "Mn4–Mn4", "distance_Å": 5.72, "neighbours": 1, "J_meV": -0.07}, {"pair": "Mn4–Mn4", "distance_Å": 6.39, "neighbours": 2, "J_meV": 0.06}, {"pair": "Mn4–Mn4", "distance_Å": 6.39, "neighbours": 2, "J_meV": 0.03}, {"pair": "Mn1–Mn2", "distance_Å": 2.86, "neighbours": 2, "J_meV": 4.91}, {"pair": "Mn1–Mn2", "distance_Å": 6.39, "neighbours": 4, "J_meV": 0.05}, {"pair": "Mn3–Cr", "distance_Å": 2.86, "neighbours": 2, "J_meV": 4.08}, {"pair": "Mn3–Mn4", "distance_Å": 2.86, "neighbours": 4, "J_meV": 6.07}, {"pair": "Mn3–Mn4", "distance_Å": 4.95, "neighbours": 4, "J_meV": 0.4}, {"pair": "Mn3–Mn4", "distance_Å": 4.95, "neighbours": 4, "J_meV": 0.1}, {"pair": "Mn3–Mn4", "distance_Å": 6.39, "neighbours": 4, "J_meV": 0.05}, {"pair": "Mn3–Mn4", "distance_Å": 6.39, "neighbours": 4, "J_meV": 0.04}, {"pair": "Mn4–Cr", "distance_Å": 2.87, "neighbours": 1, "J_meV": 4.31}, {"pair": "Mn4–Cr", "distance_Å": 4.95, "neighbours": 1, "J_meV": 0.2}, {"pair": "Mn4–Cr", "distance_Å": 4.95, "neighbours": 1, "J_meV": 0.19}, {"pair": "Mn4–Cr", "distance_Å": 6.39, "neighbours": 1, "J_meV": 0.04}, {"pair": "Mn1–Mn3", "distance_Å": 4.95, "neighbours": 4, "J_meV": 0.42}, {"pair": "Mn2–Cr", "distance_Å": 4.95, "neighbours": 4, "J_meV": 0.17}, {"pair": "Mn1–Cr", "distance_Å": 5.72, "neighbours": 4, "J_meV": -0.92}, {"pair": "Mn1–Cr", "distance_Å": 5.72, "neighbours": 4, "J_meV": 0.12}, {"pair": "Mn2–Mn3", "distance_Å": 5.72, "neighbours": 4, "J_meV": -1.56}, {"pair": "Mn2–Mn3", "distance_Å": 5.72, "neighbours": 4, "J_meV": -0.11}, {"pair": "Mn1–Mn1", "distance_Å": 5.72, "neighbours": 2, "J_meV": -1.69}, {"pair": "Mn2–Mn2", "distance_Å": 5.72, "neighbours": 2, "J_meV": -1.71}, {"pair": "Mn3–Mn3", "distance_Å": 5.72, "neighbours": 2, "J_meV": -0.93}, {"pair": "Cr–Cr", "distance_Å": 5.72, "neighbours": 2, "J_meV": 1.26}]}, "ground_state": {"method": "r²SCAN+U", "program": "dft", "energy_above_hull_meV_per_atom": 93, "magnetic_order": "ferromagnetic"}, "notes_on_the_results": {"notes": ["They are fitted to E = −Σ J e·e over pairs of unit vectors, so a positive J favours parallel spins. There are 56 couplings, out to 6.4 Å, which take in those of longer bonds. Of the couplings, 6 are too small to tell from none, and taken as none. The fit misses the energies by 0.05 meV per spin, where those energies span 23 meV per spin.", "All of one atom's couplings add up to: Mn1 +28.1, Mn2 +22.8, Mn3 +28.0, Mn4 +25.4, Cr +27.1 meV.", "In the model this order is stable against every small turn, so no spiral, canting or other order lies lower.", "The magnons are from linear spin-wave theory without anisotropy. Their stiffness is the geometric mean of three principal values that run from 8.9 to 13 meV Å².", "With the same couplings, quantum spins that all had one S would have mean-field and Curie–Weiss temperatures (S + 1)/S times as large as these classical ones. But the model's moments differ in size, and if the real spins do too, no such factor holds."]}, "run_times": {"this_property": ["r²SCAN+U single point, 107 runs (spin-polarised): from 10 s (24 atoms, 72 k-points) to 85 s (48 atoms, 36 k-points) on 16 vCPUs, summing to 76 min.", "UppASD, classical Heisenberg Monte Carlo temperature scan with the model's ground state and spin waves (8 spins and 156 couplings per cell, supercells of some thousands of spins): 15 s on 16 vCPUs (Intel Xeon).", "Together these used 20 vCPU-hours."]}}